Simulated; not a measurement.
{"material": "amorphous Nb₃₅La₃₄Zr₃₁ oxide", "family": "amorphous high-κ oxides", "design": {"base": "La", "second": "Nb", "second_percent": 35, "third": "Zr", "third_percent": 31, "fourth": null, "fourth_percent": 0, "nitrogen": 0}, "nominal_atomic_percent": {"La": 11.31, "Nb": 11.65, "O": 66.72, "Zr": 10.32}, "method": "One cell of this glass, which learned potentials quenched from the melt and DFT then relaxed. One cell's values scatter about the glass's. Springs kept the hot anions from pairing. So fast a quench leaves more disorder than a real glass has, and the composition may really crystallise or unmix. VASP then calculated the cells in r²SCAN+rVV10 at one k-point, without spin. A cell counts as relaxed if no force is over 0.15 eV/Å. A learned potential proposes how the ions follow a strain or a field, and directions in which it slides are pinned. That can leave one cell's modulus a fifth too high. The moduli are Voigt's averages, an upper bound. Neighbours are counted within 1.32 times the cation's usual distance to its three nearest anions, and their means are over the cations. The mean bond length averages each kind of bond's median. The formation energy is from the elements' crystals and molecules, whose runs had their own cutoff and k-meshes, with no correction. The electrons' responses are plain r²SCAN's. The spectrum is of independent electrons on a finer mesh, with the empty bands raised by HSE06's shift. Tauc's line is fitted where α is 30,000 to 200,000 per cm, and no gap is given where it ends well below the cells' lowest transitions. The index is at 633 nm, from ε∞ in a finite field, with that spectrum's dispersion.", "check_against_measurements": {"summary": "Against measurements on dense films and bulk glasses of oxides and oxynitrides, this method's mean error, and its root-mean-square error in a change, were: density 1% low and 5% (45 cases); Young's modulus 18% low and 21% (29 cases); index 1% high and 3% (34 cases); dielectric constant κ 3% low and 37% (76 cases); Tauc gap 13% low and 23% (31 cases, and 1 with no value). Over amorphous materials of all sorts, they were 1% high and 2% for 50 bond lengths, and 1% high and 13% for 53 coordination numbers. No formation energy or thermal conductivity was compared.", "properties": {"density": {"bar": "met", "least_change_taken_as_resolved": "12%"}, "Young's modulus": {"bar": "missed, with an error in a change of 21% (23% among films), against a bar of 11% and 64% for predicting no change", "least_change_taken_as_resolved": "26%"}, "refractive index": {"bar": "missed, with an error in a change of 4.1% among films, against a bar of 3.5% and 19% for predicting no change", "least_change_taken_as_resolved": "7%"}, "dielectric constant κ": {"bar": "missed, with an error in a change of 37% (45% among films), against a bar of 15% and 90% for predicting no change", "least_change_taken_as_resolved": "57%"}, "Tauc gap": {"bar": "missed, with an error in a change of 23%, against a bar of 9% and 39% for predicting no change", "least_change_taken_as_resolved": "26%"}, "mean bond length": {"bar": "missed, with an error in a change of 2.7% among films, against a bar of 2% and 22% for predicting no change", "least_change_taken_as_resolved": "4%"}, "mean coordination number": {"bar": "missed, with an error in a change of 13% (15% among films), against a bar of 10% and 69% for predicting no change", "least_change_taken_as_resolved": "17%"}}}, "known_limit": "In the comparison with measurements, five of nine films with much La or Zr had a calculated κ of 1.6 to 1.8 times the measured one, though two of LaLuO₃ had a third too little. So a rise in κ that comes from adding either may not be real.", "atoms_in_the_cell": {"La": 11, "Nb": 11, "O": 64, "Zr": 10}, "density_g_per_cm3": 5.707, "youngs_modulus_gpa": 100.464, "mean_coordination": 6.812, "mean_bond_length_angstrom": 2.252, "formation_energy_ev_per_atom": -3.445, "bulk_modulus_gpa": 100.133, "shear_modulus_gpa": 37.69, "failures": [], "structure_from_the_learned_potential": {"cubic_cell_side_angstrom": 10.999, "positions_angstrom": {"La": [[2.204, 4.263, 9.305], [9.43, 5.757, 3.257], [6.962, 7.802, 8.08], [1.239, 3.269, 2.294], [2.147, 10.634, 0.838], [8.613, 2.383, 4.826], [6.062, 6.748, 4.418], [9.257, 8.683, 0.134], [7.144, 0.405, 9.692], [2.701, 0.541, 8.144], [9.365, 5.19, 9.751]], "Nb": [[5.301, 3.788, 3.285], [5.704, 9.187, 1.979], [1.875, 7.471, 7.274], [6.213, 4.238, 7.517], [0.31, 3.908, 6.449], [0.823, 6.497, 0.762], [10.099, 10.169, 8.0], [4.676, 2.167, 0.279], [3.666, 7.595, 10.28], [3.865, 8.996, 5.418], [5.883, 0.862, 6.299]], "O": [[6.692, 9.849, 0.614], [10.84, 2.289, 5.579], [1.694, 4.296, 5.202], [0.248, 1.149, 1.051], [6.854, 7.364, 2.088], [6.992, 2.555, 6.814], [1.486, 8.279, 1.699], [6.976, 4.589, 9.124], [4.673, 7.862, 0.936], [7.217, 4.038, 3.527], [7.491, 0.308, 5.274], [4.622, 10.726, 5.104], [2.019, 3.055, 7.351], [5.182, 2.191, 4.802], [9.993, 0.146, 4.238], [0.064, 10.268, 9.64], [0.586, 0.002, 6.999], [1.522, 1.721, 9.763], [10.017, 6.809, 1.402], [5.215, 5.005, 1.892], [8.91, 6.625, 7.892], [4.722, 4.802, 4.791], [4.253, 10.446, 2.187], [4.462, 1.709, 7.261], [5.343, 2.119, 2.255], [4.045, 8.037, 3.733], [2.717, 6.238, 0.132], [8.501, 9.435, 8.971], [4.365, 4.349, 7.493], [9.85, 3.43, 2.685], [2.87, 6.698, 8.635], [8.342, 7.441, 4.799], [8.121, 1.432, 2.637], [7.799, 7.105, 10.347], [5.319, 6.98, 9.634], [0.246, 8.407, 7.462], [9.197, 9.475, 2.481], [5.376, 8.168, 6.147], [6.579, 9.35, 3.65], [10.987, 7.433, 4.488], [1.693, 0.759, 3.123], [6.724, 5.699, 6.556], [2.658, 7.152, 5.6], [7.895, 4.997, 0.968], [6.152, 10.593, 7.628], [9.19, 9.229, 6.385], [0.104, 7.137, 10.16], [3.29, 3.139, 3.501], [4.126, 3.661, 10.416], [9.348, 2.945, 10.784], [9.355, 0.891, 8.404], [9.041, 0.222, 0.167], [0.704, 5.957, 7.078], [2.97, 9.2, 7.153], [2.991, 9.284, 10.013], [3.074, 1.756, 1.286], [9.805, 4.903, 5.586], [0.663, 4.621, 0.255], [6.648, 2.271, 0.069], [10.743, 3.775, 8.339], [4.558, 0.733, 10.126], [2.623, 1.362, 5.401], [1.198, 5.776, 2.683], [1.958, 9.529, 4.598]], "Zr": [[3.401, 3.308, 5.806], [9.681, 0.379, 2.126], [3.764, 1.107, 3.481], [6.364, 6.279, 0.515], [8.092, 3.065, 1.347], [0.93, 0.316, 4.995], [8.452, 9.592, 4.47], [10.554, 1.472, 10.07], [1.747, 7.552, 3.628], [9.927, 7.096, 6.302]]}}, "structure_relaxed_by_dft": {"cubic_cell_side_angstrom": 10.928, "positions_angstrom": {"La": [[2.075, 4.147, 9.462], [9.233, 5.662, 3.107], [6.956, 7.491, 8.124], [1.243, 3.369, 2.447], [2.186, 10.721, 0.676], [8.52, 2.468, 4.797], [6.088, 6.457, 4.624], [9.236, 8.736, 0.184], [6.76, 0.095, 9.929], [2.796, 0.673, 7.949], [9.331, 5.162, 9.685]], "Nb": [[5.302, 3.458, 3.167], [5.536, 8.864, 2.179], [1.9, 7.434, 7.297], [5.906, 4.036, 7.756], [0.326, 3.902, 6.416], [0.777, 6.533, 0.84], [9.978, 10.035, 7.956], [4.576, 2.528, 0.11], [3.605, 7.458, 10.364], [3.981, 8.914, 5.511], [6.006, 0.952, 6.38]], "O": [[6.541, 9.443, 0.744], [10.772, 2.276, 5.586], [1.625, 4.236, 5.003], [0.226, 1.109, 0.983], [6.719, 6.981, 2.304], [7.055, 2.529, 6.993], [1.665, 8.29, 1.612], [6.826, 4.779, 9.238], [4.612, 7.454, 1.108], [7.114, 4.12, 3.536], [7.504, 0.284, 5.382], [4.687, 10.696, 5.275], [2.04, 3.18, 7.276], [5.474, 2.148, 4.636], [9.926, 0.254, 4.187], [10.886, 10.148, 9.653], [0.636, 10.844, 6.908], [1.443, 1.601, 9.558], [10.04, 7.089, 1.643], [5.596, 4.177, 1.289], [8.954, 6.551, 7.801], [4.523, 4.826, 4.184], [4.154, 10.202, 2.216], [4.57, 2.136, 7.12], [4.889, 1.817, 2.057], [4.176, 7.952, 3.784], [2.619, 6.02, 0.192], [8.365, 9.35, 8.882], [4.296, 4.715, 6.997], [9.747, 3.121, 2.674], [2.79, 6.618, 8.698], [8.388, 7.327, 4.722], [7.789, 1.515, 2.558], [7.792, 7.075, 10.388], [5.252, 6.92, 9.67], [0.274, 8.33, 7.517], [9.094, 9.599, 2.454], [5.476, 8.079, 6.251], [6.557, 9.227, 3.719], [0.141, 7.756, 4.532], [1.802, 0.847, 2.987], [6.737, 5.295, 6.648], [2.719, 7.193, 5.587], [8.121, 5.023, 1.006], [5.823, 10.697, 7.772], [9.173, 9.133, 6.327], [0.028, 7.123, 10.161], [3.329, 2.886, 3.544], [4.464, 3.593, 9.48], [9.211, 2.913, 10.635], [9.353, 0.856, 8.222], [8.838, 0.297, 0.189], [0.765, 5.926, 6.919], [2.996, 9.149, 7.172], [3.07, 9.174, 10.02], [2.817, 3.004, 0.632], [9.779, 4.876, 5.454], [0.386, 4.689, 0.405], [6.558, 2.193, 10.77], [10.708, 3.781, 8.296], [4.224, 0.825, 10.316], [2.622, 1.353, 5.476], [1.216, 5.848, 2.756], [2.261, 9.683, 4.507]], "Zr": [[3.36, 3.436, 5.678], [9.535, 0.627, 2.13], [3.746, 0.829, 3.634], [6.384, 6.118, 0.502], [7.853, 3.054, 1.17], [0.911, 0.341, 4.987], [8.452, 9.5, 4.411], [10.383, 1.417, 9.947], [1.854, 7.631, 3.601], [9.942, 7.04, 6.176]]}}, "run_times": ["melt and quench on the learned potential PET-MAD-S 1.6 (with VASP's single points, to correct its pressure), 6 runs (96 to 102 atoms): 7,508 to 12,985 s each on 4 vCPUs (AMD EPYC).", "r²SCAN+rVV10 relaxation in VASP, 6 runs (96 to 102 atoms): 638 to 3,351 s each on 16 vCPUs (AMD EPYC, Intel Xeon).", "r²SCAN response to a field in VASP, 4 runs (96 to 102 atoms): 2,077 to 5,948 s each on 16 vCPUs (AMD EPYC, Intel Xeon).", "r²SCAN+rVV10 force constants in VASP, 4 runs (96 to 102 atoms): 1,009 to 2,380 s each on 16 vCPUs (AMD EPYC, Intel Xeon).", "r²SCAN+rVV10 elastic constants in VASP, 6 runs (96 to 102 atoms): 1,149 to 2,209 s each on 16 vCPUs (AMD EPYC, Intel Xeon).", "HSE06 levels in VASP, 4 runs (96 to 102 atoms): 482 to 623 s each on 16 vCPUs (AMD EPYC, Intel Xeon).", "r²SCAN optical spectrum in VASP, 4 runs (96 to 102 atoms): 1,052 to 1,597 s each on 16 vCPUs (AMD EPYC, Intel Xeon)."]}